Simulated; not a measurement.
{"material": "amorphous Si₇₉P₁₅Al₆ oxide", "nominal_atomic_percent": {"Al": 1.97, "O": 67.16, "P": 4.93, "Si": 25.94}, "how_its_cells_were_made": "The learned potential PET-MAD-S 1.6 cooled 6 melts of about 99 atoms (starting temperature 4200 to 4500 K) at 93 to 99 K/ps, with its pressure corrected to DFT's, to 45% of their starting temperature, and then to 300 K in a few ps. VASP, in r²SCAN+rVV10 without spin, then relaxed each glass's atoms and volume at 0 K. Springs kept the hot anions from pairing. So fast a quench leaves more disorder than a real glass has, and the composition may really crystallise or unmix.", "cell": "Number 1 of 6. One cell's values scatter about the glass's.", "atoms_in_the_cell": {"Al": 1, "O": 66, "P": 5, "Si": 26}, "structure": {"method": "A learned potential's quench, last relaxed in r²SCAN+rVV10 by our DFT code.", "cubic_cell_side_angstrom": 11.414, "positions_angstrom": {"Al": [[4.99, 7.44, 1.19]], "O": [[11.24, 2.19, 6.31], [9.88, 0.42, 7.56], [6.48, 8.22, 1.65], [0.29, 4.03, 4.48], [4.41, 9.16, 7.31], [0.09, 6.6, 6.95], [5.31, 4.89, 9.19], [9.58, 4.38, 3.07], [2.09, 7.24, 3.83], [4.31, 2.61, 5.31], [4.15, 7.07, 9.0], [6.68, 7.11, 9.29], [5.74, 1.74, 1.31], [6.51, 9.72, 5.94], [7.83, 0.93, 8.81], [7.86, 10.7, 3.9], [0.29, 8.54, 5.04], [5.14, 6.33, 11.19], [10.97, 9.04, 7.83], [7.79, 3.88, 9.6], [8.11, 2.17, 0.23], [1.99, 6.6, 11.39], [3.38, 4.99, 4.49], [3.54, 2.2, 11.26], [11.15, 6.45, 3.62], [5.78, 2.69, 8.0], [9.06, 4.57, 0.49], [7.16, 3.86, 2.07], [9.13, 8.77, 1.97], [10.92, 10.65, 1.28], [3.81, 8.63, 0.79], [1.66, 0.06, 2.44], [4.44, 4.56, 6.96], [8.99, 7.44, 7.24], [8.06, 1.52, 2.7], [0.3, 7.04, 9.43], [11.39, 5.72, 0.56], [7.67, 8.15, 4.07], [4.31, 6.48, 2.49], [1.97, 5.27, 2.19], [2.09, 8.2, 7.92], [3.93, 0.91, 3.42], [6.96, 4.79, 7.17], [9.76, 5.15, 8.16], [4.28, 11.16, 0.33], [1.0, 1.37, 0.28], [3.54, 9.56, 9.73], [9.12, 9.58, 5.85], [2.09, 3.58, 6.29], [5.67, 0.01, 7.87], [9.79, 11.35, 10.09], [9.65, 5.43, 5.52], [5.69, 1.29, 10.16], [1.82, 10.25, 0.11], [4.38, 11.3, 5.7], [6.36, 1.28, 4.67], [1.61, 1.72, 4.5], [10.98, 8.3, 0.13], [2.35, 2.58, 2.16], [10.0, 3.12, 9.79], [8.98, 1.31, 5.18], [1.72, 4.0, 0.07], [8.55, 9.93, 8.36], [8.17, 6.35, 2.24], [0.39, 8.49, 2.51], [8.9, 2.84, 7.27]], "P": [[1.48, 5.35, 0.76], [0.6, 7.74, 3.87], [5.75, 4.27, 7.8], [5.45, 6.45, 9.7], [9.06, 11.36, 8.83]], "Si": [[7.81, 7.91, 2.45], [9.43, 9.0, 7.31], [2.15, 2.47, 0.57], [7.83, 0.86, 4.13], [8.77, 3.39, 10.84], [7.22, 2.31, 1.58], [0.94, 2.88, 5.4], [9.74, 1.68, 6.55], [0.96, 11.29, 0.98], [3.39, 9.86, 11.32], [7.77, 9.48, 4.96], [9.07, 3.78, 8.56], [9.92, 6.16, 6.93], [4.77, 1.16, 4.78], [0.37, 7.06, 11.0], [0.56, 7.77, 7.98], [6.24, 1.26, 8.68], [3.05, 6.02, 3.29], [3.56, 8.51, 8.51], [10.62, 9.08, 1.51], [5.26, 10.38, 6.71], [8.47, 4.83, 1.98], [3.57, 3.95, 5.74], [10.5, 5.07, 4.2], [4.82, 1.22, 0.08], [2.39, 1.29, 3.16]]}}, "density": {"method": "The volume that VASP's r²SCAN+rVV10 gave after the learned potential's quench.", "known_error": "It was 4% from the measured density (root mean square) in 45 oxide glasses and dense films.", "g_per_cm3": 2.2}, "thermal_conductivity": {"method": "Calculated by the harmonic theory of Allen and Feldman, in r²SCAN+rVV10 without spin, by our plane-wave PAW DFT code. That relaxed the cell's atoms again at its volume, to 0.003 eV/Å, and found its force constants by perturbation theory, at 500 eV and Γ. They were interpolated to 4×4×4 wavevectors, with the long-ranged forces of the Born charges. A mode's diffusivity sums its couplings to the others by the heat flux, and we gave that sum's delta function a Gaussian's standard deviation of 1.5 meV, which is four spacings of the lower half of the modes. The modes have Bose–Einstein statistics, and the structure is frozen at every temperature. Anharmonicity, the long free paths of sound waves, any electrons' heat and a film's interfaces are left out.", "known_error": "It usually reads low, and it failed its check on films. For about 55 bulk oxide glasses at room temperature, it gave a median 0.8 of the measured value, and 0.65 to 1.1 for eight in ten. About a quarter of those were measured as diffusivities, which we multiplied by our own heat capacities. For 19 oxide and nitride films the median was 0.8 too, but that range was 0.5 to 1.6, and it predicted the changes between one laboratory's films no better than assuming none. In–Zn and In–Ga–Zn oxides read 0.45 to 0.75, and no oxide of Hf or Zr could be checked. Other temperatures are nearly unchecked, and the cold values can be much lower still, as Si₃N₄'s was at 100 K.", "at_300_k_w_per_m_k": 0.885, "along_x_y_and_z_at_300_k_w_per_m_k": [0.817, 0.902, 0.934], "by_temperature_w_per_m_k": {"100 K": 0.464, "150 K": 0.628, "200 K": 0.741, "250 K": 0.823, "300 K": 0.885, "400 K": 0.969, "500 K": 1.02, "600 K": 1.06}}, "dielectric_response": {"method": "Perturbation theory in r²SCAN+rVV10 by our DFT code, on a shifted 2×2×2 mesh, with the ions' part from the harmonic modes at Γ. One soft mode can dominate that part in a cell.", "known_error": "These weren't themselves checked against measurements. In 356 oxide cells both constants were a median 2% above those of a method in VASP, whose static constant erred by about 25% against measured oxides. That one was 1.6 to 1.8 times too high for five of nine films with much La or Zr, and only 0.4 to 0.6 of the four highest measured constants, those of Nb₂O₅, SrTa₂O₆, LaLuO₃ and a bismuth borate.", "electronic_dielectric_constant": 2.13, "static_dielectric_constant": 3.83, "mean_born_charges_e": {"Al": 2.77, "O": -1.57, "P": 3.35, "Si": 3.24}}, "run_times": ["r²SCAN+rVV10 relaxation, perturbation theory with a field and Allen–Feldman sums in our DFT code (98 atoms): 380 s on 16 vCPUs (AMD EPYC)."]}